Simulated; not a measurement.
{"formula": "CsK2Cu2Cl7", "space_group": "I4/mmm", "property": "band gap", "method": {"name": "HSE06, without phonons or spin–orbit coupling", "program": "dft", "known_error": "In our tests on 44 magnetic insulators of 3d metals, HSE06 missed the measured gap, mostly an edge of absorption, by 0.7 eV on average, and was usually too wide."}, "notes": ["Whether the gap is direct is judged in the zone of the magnetic cell, which is twice as large as the crystal's primitive cell and folds its bands.", "The remaining notes are on the crystal's structure and ground state.", "Without a U, r²SCAN+rVV10 can turn an insulating oxide or halide with moments into a metal.", "r²SCAN+rVV10 can give a metal moments that are too large, or that the real one lacks, and can choose the wrong order."], "structure": {"cell": {"a": 4.872, "c": 24.759}, "sites": [["Cs", "2a", 0, 0, 0], ["K", "4e", 0, 0, 0.1815], ["Cu", "4e", 0, 0, 0.4012], ["Cl", "2b", 0, 0, 0.5], ["Cl", "4e", 0, 0, 0.306], ["Cl", "8g", 0, 0.5, 0.0988]], "relaxed_in": "r²SCAN+rVV10", "starting_structure": "a calculated one from the Alexandria database"}, "values": {"band_gap_eV": 0.3, "gap_type": "indirect", "least_direct_gap_eV": 1.5, "sizes_of_the_largest_moments_within_atomic_spheres_μB": {"Cu": 0.7}}, "ground_state": {"method": "r²SCAN+rVV10", "program": "dft", "energy_above_hull_meV_per_atom": 23, "band_gap_eV": 0.0, "magnetic_order": "antiferromagnetic"}, "run_times": {"this_property": ["HSE06 single point with band energies, 3 runs (24 atoms, 36 k-points, bands at 3 k-points, spin-polarised): 97 s to 2.8 min each on 32 vCPUs (Intel Xeon), summing to 6.2 min.", "PBEsol+U single point, 6 runs (24 atoms, 9 k-points, spin-polarised): 17 to 26 s each on 4 vCPUs (Intel Xeon), summing to 2.2 min.", "PBEsol+U search for the lowest filling of the orbitals (24 atoms, 9 k-points, spin-polarised, light settings): 17 min on 4 vCPUs (Intel Xeon).", "Together these used 4.6 vCPU-hours."]}}